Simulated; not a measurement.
{"formula": "CeMgPd5P2", "space_group": "P4/mmm", "property": "band gap", "method": {"name": "HSE06, without phonons or spin–orbit coupling", "program": "dft", "known_error": "In our tests HSE06 closed several narrow gaps, of up to 0.3 eV, and an optical one of 0.75 eV. A zero can also be false where the real crystal has a lower symmetry."}, "notes": ["The remaining notes are on the crystal's structure and ground state.", "r²SCAN leaves the 4f electron of trivalent Ce at the Fermi level, which can make an insulator a metal. A partly filled 4f shell has several states in r²SCAN, and a calculation can end in one that is up to 0.1 eV per atom above the lowest.", "r²SCAN can give a metal moments that are too large, or that the real one lacks, and can choose the wrong order."], "caution": "Some of these results are doubtful; see the notes after them.", "values": {"band_gap_eV": 0.0}, "structure": {"cell": {"a": 4.118, "c": 8.608}, "sites": [["Ce", "1a", 0, 0, 0], ["Mg", "1b", 0, 0, 0.5], ["Pd", "1d", 0.5, 0.5, 0.5], ["Pd", "4i", 0, 0.5, 0.2778], ["P", "2h", 0.5, 0.5, 0.1322]], "relaxed_in": "r²SCAN", "starting_structure": "a guess, made by putting other elements into another crystal's structure, and relaxing or resizing it with learned potentials"}, "ground_state": {"method": "r²SCAN", "program": "dft", "energy_above_hull_meV_per_atom": 0, "band_gap_eV": 0.0, "magnetic_order": "ferromagnetic", "kind_of_order_is_decided_in_this_method": false}, "notes_on_the_results": {"notes": ["Neither spin has a gap at the Fermi level in HSE06.", "HSE06's state is the lower of two that were found with the d or f orbitals filled differently, by 95 meV per atom.", "The remaining notes are on the crystal's structure and ground state.", "The magnetic order is undecided, since the lowest states are too close to rank with confidence.", "The magnetic order is in doubt, since the runs that ranked the orders may have filled the orbitals differently."]}, "run_times": {"this_property": ["HSE06 single point with band energies, 2 runs (9 atoms, 128 k-points, bands at 8 k-points, spin-polarised): 9.2 to 10 min each on 16 vCPUs (Intel Xeon).", "PBEsol+U single point, 2 runs (9 atoms, 16 k-points, spin-polarised): 10 to 11 s each on 4 vCPUs (Intel Xeon).", "PBEsol+U search for the lowest filling of the orbitals (9 atoms, 16 k-points, spin-polarised, light settings): 11 s on 4 vCPUs (Intel Xeon).", "Together these used 5.3 vCPU-hours."]}}